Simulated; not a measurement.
{"formula": "K2ScPaSe4", "space_group": "P2/m", "property": "relaxed structure and formation energy", "method": {"name": "r²SCAN+rVV10", "program": "dft", "known_error": "On compounds of Pa to Cm in our tests, with or without rVV10, it missed over 50 measured formation enthalpies by 0.07 to 0.08 eV per atom and 147 volumes by 2.2% on average. Its competing phases and elements may have used any of our builds. Put on one zero, their energies agreed within 0.13 meV per atom in nine of ten, but about one magnetic run in fifty ended in another state."}, "notes": ["A learned potential took the relaxation's first steps, and DFT finished it. No distortion of lower symmetry was looked for, except any that an order of spins or orbitals brings, so the crystal may be unstable against one.", "The values with spin–orbit coupling rest on a further run, with no atom moved and the spins started along c. All the others leave it out. With Pa to Cm we haven't tested the coupling's effect on the formation energy against measurement, and it can differ much between functionals and between programs.", "The hull is built from a list of measured and predicted phases of these elements, in the same method. Most of those were relaxed by a learned potential and then loosely by DFT, which in a few left the potential's cell as it was.", "In our tests the cohesive energies of 22 transition metals missed by 0.4 eV per atom on average, and a compound carries its elements' errors in proportion.", "In our tests the cohesive energies of Th to Cm missed by up to 1 eV per atom.", "The states at the Fermi level are averaged over about 0.1 eV.", "A label such as K1 counts that element's sites, in the structure's order.", "The formation energy is relative to bcc K, hcp Sc (ferromagnetic in r²SCAN+rVV10, unlike the real metal; the moments lower that metal by about 40 meV per Sc atom), tetragonal Pa and trigonal Se.", "Our list of phases has no other structure of this formula, so none was compared.", "Few compounds of Pa have been made, so a missing competing phase is likelier than usual.", "A partly filled 5f shell has several states in r²SCAN, and a calculation can end in one that is up to 0.1 eV per atom above the lowest, with another gap and another ranking of the magnetic orders.", "The moments on protactinium are the spins alone, without the orbital moment, which opposes the spin and is usually as large or larger. The real moments on protactinium, and their order, may be quite different, or they may vanish.", "Protactinium has no stable isotope, so this crystal is radioactive.", "r²SCAN puts the filled 5f levels of protactinium too high and the empty ones too low, which can close a gap.", "r²SCAN+rVV10 can give a metal moments that are too large, or that the real one lacks, and can choose the wrong order."], "structure": {"cell": {"a": 7.093, "b": 4.043, "c": 7.982, "beta": 106.68}, "sites": [["K", "1a", 0, 0, 0], ["K", "1e", 0.5, 0.5, 0], ["Sc", "1f", 0, 0.5, 0.5], ["Pa", "1g", 0.5, 0, 0.5], ["Se", "2m", 0.2234, 0, 0.702], ["Se", "2n", 0.2493, 0.5, 0.2874]], "relaxed_in": "r²SCAN+rVV10", "before_relaxation": {"source": "a calculated one from the Alexandria database", "space_group": "P2/m", "cell": {"a": 7.099, "b": 4.092, "c": 8.101, "beta": 106.79}, "sites": [["K", "1a", 0, 0, 0], ["K", "1e", 0.5, 0.5, 0], ["Sc", "1f", 0, 0.5, 0.5], ["Pa", "1g", 0.5, 0, 0.5], ["Se", "2m", 0.2247, 0, 0.7], ["Se", "2n", 0.2528, 0.5, 0.2912]]}}, "values": {"formation_energy_eV_per_atom": -1.706, "energy_above_hull_meV_per_atom": 33, "cohesive_energy_eV_per_atom": 4.67, "band_gap_eV": 0.0, "states_at_fermi_level_per_eV_per_atom": 0.38, "unenhanced_sommerfeld_coefficient_mJ_per_K2_per_mol_of_atoms": 0.89, "density_g_per_cm3": 5.07, "volume_Å3_per_atom": 27.41, "magnetic_order": "antiferromagnetic", "kind_of_order_is_decided_in_this_method": true, "net_moment_μB_per_formula_unit": 0.0, "formation_energy_with_spin_orbit_eV_per_atom": -1.705, "band_gap_with_spin_orbit_eV": 0.0, "states_at_fermi_level_with_spin_orbit_per_eV_per_atom": 0.44, "dimensions_of_bonding": 3, "is_polar": false, "nearest_neighbours_Å": {"Sc–Se": 2.78, "Pa–Se": 2.88, "K–Se": 3.19}, "neighbours": {"K1": "6 Se (4 at 3.19 and 2 at 3.21 Å) [KSe₆ octahedron, angles 76 to 104°]", "K2": "6 Se (2 at 3.28 and 4 at 3.30 Å) [KSe₆ octahedron, angles 75 to 105°]", "Sc": "6 Se at 2.78 Å [ScSe₆ octahedron, angles 87 to 93°]", "Pa": "6 Se (2 at 2.88 and 4 at 2.90 Å) [PaSe₆ octahedron, angles 86 to 94°]", "Se1": "2 Sc at 2.78 Å, 1 Pa at 2.88 Å and 3 K (1 at 3.21 and 2 at 3.30 Å)", "Se2": "1 Sc at 2.78 Å, 2 Pa at 2.90 Å and 3 K (2 at 3.19 and 1 at 3.28 Å)"}, "lowest_mixture_of_other_formulas": [{"formula": "KScSe2", "space_group": "R-3m", "share_of_atoms": 0.5, "formation_energy_eV_per_atom": -1.891, "structure_is_by_analogy": true}, {"formula": "K2PaSe3", "space_group": "C2/m", "share_of_atoms": 0.375, "formation_energy_eV_per_atom": -1.662, "structure_is_from": "Alexandria"}, {"formula": "PaSe", "space_group": "C2/m", "share_of_atoms": 0.125, "formation_energy_eV_per_atom": -1.358, "structure_is_by_analogy": true}], "energy_above_that_mixture_meV_per_atom": 33}, "notes_on_the_results": {"notes": ["Through its 6 Se, Sc shares edges with 2 Sc and 4 Pa. Through its 6 Se, Pa shares edges with 4 Sc and 2 Pa. That count leaves out K."]}, "run_times": {"relaxation_and_ground_state": ["The learned potential PET-MAD, first guess at the structure, which DFT may not use (8 atoms): 11 s on 4 vCPUs (AMD EPYC).", "r²SCAN+rVV10 single point, 2 runs (8 atoms): 10 s (48 k-points, spin-polarised) and 13 s (144 k-points, light settings) on 4 vCPUs.", "r²SCAN+rVV10 single point, 15 runs (spin-polarised): from 4 s (8 atoms, 144 k-points, light settings) to 86 s (32 atoms, 40 k-points, light settings) on 16 vCPUs, summing to 5.5 min.", "r²SCAN+rVV10 relaxation (8 atoms, 168 k-points, spin-polarised, 5 steps): 11 s on 16 vCPUs (AMD EPYC).", "r²SCAN+rVV10 single point with band energies (16 atoms, 224 k-points, bands at 186 k-points, spin-polarised): 90 s on 16 vCPUs (Intel Xeon).", "r²SCAN+rVV10 single point with density of states (16 atoms, 48 k-points, 384-point k-mesh for the density of states, spin-polarised): 23 s on 16 vCPUs (AMD EPYC).", "r²SCAN+rVV10+SOC single point with density of states (16 atoms, 48 k-points, 384-point k-mesh for the density of states): 72 s on 16 vCPUs (AMD EPYC).", "Together these used 2.4 vCPU-hours."]}}